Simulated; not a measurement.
{"reaction": "[Pb(C₃H₂O₄)(H₂O)₃] + C₃H₂O₄²⁻ ⇌ [Pb(C₃H₂O₄)₂(H₂O)]²⁻ + 2 H₂O", "what": "Binding of C₃H₂O₄²⁻, to give Pb(II) with 2 × malonate, at a net charge of −2", "ligand": {"name": "malonate", "as_a_neutral_molecule": "C₃H₄O₄", "SMILES_without_its_movable_protons,_and_with_its_donors_numbered": "[O-:1]C(=[O:2])CC([O-:3])=[O:4]"}, "about": "An equilibrium in water at 25 °C and infinite dilution, of the sort that decides what wet etches, cleans and polishes dissolve and keep in solution. A complex here has one central atom, and is given in its lowest form found, with whatever number of bound waters that has. Ions and ligands are crossed to fill series, so many of these species would really precipitate, polymerise or react further, or form too slowly to be seen, and none of that is considered.", "series": ["Binding of C₃H₂O₄²⁻, to give M(II) with 2 × malonate, at a net charge of −2", "Binding of L, with a charge of −2, to give Pb(II) with 2 × L, at a net charge of −2", "Binding of C₃H₂O₄²⁻, to give Pb(II) with n × malonate, at a net charge of +2 − 2n"], "method": {"solvent": "There are two models of the water, both inside a continuum. The fuller one gives each solute 12 explicit outer waters, beyond any that are bound to its centre. The other has no outer waters. The continuum has no hydrogen bonds, and hydrates small or highly charged ions too weakly, so without outer waters a reaction that neutralises charge is often too favourable by many powers of ten.", "structures": "The learned potential OrbMol-v2, with a cheap continuum and corrections from DFT, searched the number of bound waters, the donors, the protons' places, the shape and the conformation. The lowest forms were then relaxed in B3LYP-D4 by PySCF, in C-PCM water with SMD's radii, with def2-SVP on H to F, def2-TZVP on heavier atoms (less the main groups' f functions), and diffuse functions on N, chalcogens and halogens. They were ranked by their free energy in ωB97M-V, the main method, less 8 kJ/mol for each bound water, which is our estimate of its gain from outer waters. The lowest was given outer waters, as were any close second and any likely form with one or two more bound waters, which may last only among outer ones. The lowest of those was then taken, by that method and the potential's vibrations, or by DFT's own where those were in doubt. It's used in every method. The model with no outer waters uses the form from which that cluster was begun, which needn't be its own lowest. Except under its clusters, a species is described below as it is with no outer waters.", "outer_waters": "The learned potential searched about 250 arrangements of the outer waters on that form, and B3LYP-D4 relaxed the whole of the likeliest cluster in which the solute keeps its protons and ligands. Its vibrations are from one-sided differences of DFT's forces, less the potential's estimate of their anharmonic error. A solute X has the chemical potential of X(H₂O)₁₂, less that of (H₂O)₁₂ at a twelfth of the liquid's concentration. One minimum so stands for the liquid's many arrangements. Bound waters may come off as it relaxes, which leaves more than 12 outer ones, and those further ones are subtracted at water's own chemical potential. The solute's conformation isn't searched again among the waters, so it may keep an inner hydrogen bond that they would really open. A free ligand, or an ion with only water's ligands, usually has the mean of two or three independent searches. Any CCSD(T) value with outer waters is ωB97M-V's, plus what CCSD(T) changes in the reaction without them, in which each proton is for this counted as H₃O⁺ less H₂O. There is none if a species has another form among the waters.", "free_energies": "All methods share the terms for nuclear motion: a rigid rotor with B3LYP-D4's unscaled harmonic vibrations, from differences of its forces, with Grimme's free-rotor entropy for modes under about 100 cm⁻¹. Small imaginary wavenumbers, which waters' nearly free turns often give, count as real. The terms include the spin's multiplicity and the symmetry number, which for a complex and its clusters is that of its donors on the nearest ideal polyhedron, halved if it's chiral and its ligand isn't. A linear complex has the whole molecule's, if that is larger. Other forms, conformers and orbital degeneracy aren't counted. Solutes are at 1 mol/L, and water is the pure liquid.", "energies": "Final energies are single points by PySCF, in the def2-TZVPD basis with density fitting, in SMD's continuum of water at 25 °C, with SMD18's radii for Br and I and at least 2 Å for each metal. Elements past Kr have def2's scalar-relativistic core potentials, and there is no other relativity, no spin–orbit coupling and no counterpoise correction. The second continuum is C-PCM, with 1.2 times the van der Waals radii (1.32 Å for H, and at least 2.4 Å for metals) and no surface tensions. The values in a vacuum are on the same structures. There most ions with two or more negative charges don't bind their last electrons, which only the basis holds in. CCSD(T) is a composite estimate of its basis limit in a vacuum, with ωB97M-V's solvation energy added: Hartree–Fock in quadruple zeta, MP2's correlation extrapolated from triple and quadruple zeta (both by PySCF), and Psi4's DLPNO-CCSD(T) less its local MP2 in triple zeta, with its normal cut-offs, but for a tight one on pairs and looser ones on triples. The bases are jun-cc-pV(n+d)Z for H, B to F and Al to Cl, cc-pwCVnZ for the d block, and aug-cc-pwCVnZ less its highest diffuse shell for the heavier p block, with core potentials from Cu on. The d block's outer cores and the heavier p block's d shells are correlated, and other cores are frozen. On 14 small reactions of ours, the local approximation was 0.014 eV (0.6% of their mean size) from canonical CCSD(T) on average, and at most 0.04 eV (3%), and bound every complex a little too weakly.", "water": "With outer waters, a water molecule's chemical potential is the step from (H₂O)₁₂ to (H₂O)₁₃, by the means of about 16 searches of each. Without them, it's that of one molecule in the continuum, at 55.34 mol/L.", "properties": "Charges, spins and Wiberg's bond orders are of ωB97M-V's orbitals in SMD, in intrinsic atomic orbitals that are built on the free atoms' Hartree–Fock orbitals. The frontier levels are that calculation's too, where the lowest empty one is often a diffuse state, and the dipole is about the centre of mass.", "tests": "Of 464 species that were searched again with twice the starts, 13 came out over 14 kJ/mol lower with outer waters, which is 2.5 powers of ten in a constant, and 13 as much higher. The largest fall was 25 kJ/mol. Of 925 searches of outer waters on ions that had several, 1 ended over 25 kJ/mol above their middle one, or the lower of two. Such a stray is left out, but wouldn't be noticed in a complex with a ligand, which nearly always has only one. In 189 reactions with no outer waters, ωB97M-V/def2-QZVPPD was 2.9 kJ/mol from the main method on average (4.2% of their free energies' mean size). In 189 reactions with no outer waters, ωB97M-V by Psi4 was 0.9 kJ/mol from the main method on average (1.3% of their free energies' mean size).", "runs": "The runs below include those on rival forms, whose warnings needn't apply to the forms that are used."}, "results": [{"model": "with 12 outer waters", "equation": "[Pb(C₃H₂O₄)(H₂O)₃] + C₃H₂O₄²⁻ ⇌ [Pb(C₃H₂O₄)₂(H₂O)]²⁻ + 2 H₂O", "known_error": "Against 553 binding constants that were measured, or follow from measured constants, ωB97M-V's values with 12 outer waters were 2.5 powers of ten off on average (50% of their mean size), with a mean error of +1.8. The other methods' average misses were: PBE0-D3(BJ) 3.3, r²SCAN-D4 2.9, CCSD(T) 2.5 (on 131). Between like-charged cases that differ only in the ion or the ligand, the 2741 changes were off by 67% of their measured mean size, and 92% of the 1754 of a power of ten or more had the right sign. Within one oxidation state, the 2708 changes were off by 67% of their measured mean size, and 92% of the 1736 of a power of ten or more had the right sign. The check of ωB97M-V, whose marks were 2 powers of ten, 50% and 85%, was missed. For the 172 with a ligand that we class, like this one, as binding by two donors, the mean error was +2.3, with a standard deviation of 1.8. For the 9 with this case's charges, the mean error was +1.2, with a standard deviation of 2.5. For the 24 with this ion, the mean error was +0.6, with a standard deviation of 2.6. For the 6 with this ligand, the mean error was +1.2, with a standard deviation of 2.1.", "scatter": "Independent searches of one solute's outer waters scatter by about 6 kJ/mol, which here is a standard deviation of about 1.5 in the value.", "log₁₀ K of binding": {"ωB97M-V": 0.6, "PBE0-D3(BJ)": -0.1, "r²SCAN-D4": -1.1, "CCSD(T)": 2.4}, "agreement": "The 4 methods differ in sign, and span 3.5. They share the structures and the model of the water, whose errors aren't in that spread."}, {"model": "with no outer waters", "equation": "[Pb(C₃H₂O₄)(H₂O)₃] + C₃H₂O₄²⁻ ⇌ [Pb(C₃H₂O₄)₂(H₂O)]²⁻ + 2 H₂O", "known_error": "Against 553 binding constants that were measured, or follow from measured constants, ωB97M-V's values with no outer waters were 9.3 powers of ten off on average (185% of their mean size), with a mean error of +9.3. The other methods' average misses were: PBE0-D3(BJ) 10.0, r²SCAN-D4 10.1, LC-ωPBE-D3(BJ) 10.4, CCSD(T) 9.1 (on 188). Between like-charged cases that differ only in the ion or the ligand, the 2741 changes were off by 121% of their measured mean size, and 93% of the 1754 of a power of ten or more had the right sign. Within one oxidation state, the 2708 changes were off by 120% of their measured mean size, and 93% of the 1736 of a power of ten or more had the right sign. The check of ωB97M-V, whose marks were 2 powers of ten, 50% and 85%, was missed. For the 172 with a ligand that we class, like this one, as binding by two donors, the mean error was +9.8, with a standard deviation of 4.6. For the 9 with this case's charges, the mean error was +9.2, with a standard deviation of 4.6. For the 24 with this ion, the mean error was +7.2, with a standard deviation of 5.2. For the 6 with this ligand, the mean error was +11.8, with a standard deviation of 3.9.", "log₁₀ K of binding": {"ωB97M-V": 7.7, "PBE0-D3(BJ)": 7.3, "r²SCAN-D4": 7.7, "LC-ωPBE-D3(BJ)": 8.2, "CCSD(T)": 9.6}, "agreement": "The 5 methods agree in sign, and span 2.3, or 30% of ωB97M-V's value. They share the structures and the model of the water, whose errors aren't in that spread.", "in_another_continuum": {"ωB97M-V in C-PCM": 15.8}}], "free_energy's_parts_kJ_per_mol": {"ωB97M-V energy in a vacuum": -351.8, "ωB97M-V SMD solvation": 323.5, "B3LYP-D4 nuclear motion, with spin and symmetry": -15.9, "total with no outer waters": -44.2, "ωB97M-V change to the model with outer waters": 40.6, "total with 12 outer waters": -3.5}, "species": [{"species": "[Pb(C₃H₂O₄)(H₂O)₃]", "spin": "singlet", "coordination_number": 4, "shape": "distorted seesaw", "bonds_to_the_centre": [{"donor": "carboxyl O of C₃H₂O₄", "B3LYP-D4_lengths_Å": [2.365], "ωB97M-V_bond_orders": [0.36]}, {"donor": "H₂O", "B3LYP-D4_lengths_Å": [2.479, 2.592, 2.598], "ωB97M-V_bond_orders": [0.29, 0.23, 0.22]}], "ωB97M-V_charges_e": {"Pb": 1.37, "C₃H₂O₄": -1.52, "H₂O, on average": 0.05}, "most_positive_proton": {"on": "O", "ωB97M-V_charge_e": 0.417, "B3LYP-D4_bond_length_Å": 0.971}, "ωB97M-V_levels_eV": {"highest filled": -9.754, "lowest empty": 0.634}, "ωB97M-V_dipole_D": 19.67, "ωB97M-V_SMD_solvation_energy_kJ_per_mol": -239.1, "CCSD_T1_diagnostic": 0.0161, "B3LYP-D4_zero_point_energy_kJ_per_mol": 335.2, "symmetry_number": 1, "searched": {"relaxations by the learned potential": 660, "constitutions ranked by DFT": 89, "forms that DFT began to relax": 17}, "other_forms": [{"form": "[Pb(C₃H₂O₄)(H₂O)₂]", "spin": "singlet", "shape": "seesaw", "donors": {"carboxyl O of C₃H₂O₄": 2, "H₂O": 2}, "free_energy_above_it_with_no_outer_waters_kJ_per_mol": {"ωB97M-V": -11.4, "PBE0-D3(BJ)": -9.0, "r²SCAN-D4": -4.5, "LC-ωPBE-D3(BJ)": -16.7}}, {"form": "[Pb(C₃H₂O₄)(H₂O)]", "spin": "singlet", "shape": "trigonal pyramidal", "donors": {"carboxyl O of C₃H₂O₄": 2, "H₂O": 1}, "free_energy_above_it_with_no_outer_waters_kJ_per_mol": {"ωB97M-V": -13.7, "PBE0-D3(BJ)": -12.3, "r²SCAN-D4": -4.5, "LC-ωPBE-D3(BJ)": -21.4}}], "forms_compared_with_outer_waters": {"about": "Each is from its own search, and as DFT left it. Their free energies are by ωB97M-V and the learned potential's vibrations, and are unsure by about 10 kJ/mol. ", "forms": [{"form": "[Pb(C₃H₂O₄)(H₂O)₃]", "spin": "singlet", "shape": "seesaw", "donors": {"carboxyl O of C₃H₂O₄": 1, "H₂O": 3}, "free_energy_kJ_per_mol": 0}, {"form": "[Pb(C₃H₂O₄)(H₂O)₂]", "spin": "singlet", "shape": "seesaw", "donors": {"carboxyl O of C₃H₂O₄": 2, "H₂O": 2}, "free_energy_kJ_per_mol": 15}, {"form": "[Pb(C₃H₂O₄)(H₂O)₄]", "spin": "singlet", "shape": "square pyramidal", "donors": {"carboxyl O of C₃H₂O₄": 1, "H₂O": 4}, "free_energy_kJ_per_mol": 20}]}, "its_clusters_with_outer_waters": [{"hydrogen_bonds_given_to_the_outer_waters": 4, "hydrogen_bonds_taken_from_them": 7, "ωB97M-V_charge_on_them_e": -0.07, "B3LYP-D4_bonds_to_the_centre_Å": {"carboxyl O of C₃H₂O₄": [2.4], "H₂O": [2.432, 2.573, 2.594]}, "ωB97M-V_chemical_potential_less_that_with_no_outer_waters_kJ_per_mol": -18.0}]}, {"species": "C₃H₂O₄²⁻", "spin": "singlet", "ωB97M-V_most_negative_donor's_charge_e": -0.79, "ωB97M-V_levels_eV": {"highest filled": -9.178, "lowest empty": 1.145}, "ωB97M-V_dipole_D": 4.65, "ωB97M-V_SMD_solvation_energy_kJ_per_mol": -908.0, "CCSD_T1_diagnostic": 0.0183, "B3LYP-D4_zero_point_energy_kJ_per_mol": 134.9, "symmetry_number": 1, "searched": {"relaxations by the learned potential": 176, "constitutions ranked by DFT": 1, "forms that DFT began to relax": 2}, "its_clusters_with_outer_waters": [{"hydrogen_bonds_given_to_the_outer_waters": 0, "hydrogen_bonds_taken_from_them": 9, "ωB97M-V_charge_on_them_e": -0.65, "ωB97M-V_chemical_potential_less_that_with_no_outer_waters_kJ_per_mol": -29.5}, {"hydrogen_bonds_given_to_the_outer_waters": 0, "hydrogen_bonds_taken_from_them": 9, "ωB97M-V_charge_on_them_e": -0.65, "ωB97M-V_chemical_potential_less_that_with_no_outer_waters_kJ_per_mol": -34.2}, {"hydrogen_bonds_given_to_the_outer_waters": 0, "hydrogen_bonds_taken_from_them": 9, "ωB97M-V_charge_on_them_e": -0.63, "ωB97M-V_chemical_potential_less_that_with_no_outer_waters_kJ_per_mol": -34.3}]}, {"species": "[Pb(C₃H₂O₄)₂(H₂O)]²⁻", "spin": "singlet", "coordination_number": 4, "shape": "distorted seesaw", "bonds_to_the_centre": [{"donor": "carboxyl O of C₃H₂O₄", "B3LYP-D4_lengths_Å": [2.379, 2.397, 2.444], "ωB97M-V_bond_orders": [0.34, 0.33, 0.3]}, {"donor": "H₂O", "B3LYP-D4_lengths_Å": [2.69], "ωB97M-V_bond_orders": [0.18]}], "ωB97M-V_charges_e": {"Pb": 1.23, "C₃H₂O₄, on average": -1.62, "H₂O": 0.01}, "most_positive_proton": {"on": "O", "ωB97M-V_charge_e": 0.408, "B3LYP-D4_bond_length_Å": 0.969}, "ωB97M-V_levels_eV": {"highest filled": -9.398, "lowest empty": 0.857}, "ωB97M-V_dipole_D": 17.57, "ωB97M-V_SMD_solvation_energy_kJ_per_mol": -762.0, "CCSD_T1_diagnostic": 0.0178, "B3LYP-D4_zero_point_energy_kJ_per_mol": 342.5, "symmetry_number": 0.5, "searched": {"relaxations by the learned potential": 308, "constitutions ranked by DFT": 32, "forms that DFT began to relax": 9}, "other_forms": [{"form": "[Pb(C₃H₂O₄)₂]²⁻", "spin": "singlet", "shape": "seesaw", "donors": {"carboxyl O of C₃H₂O₄": 4}, "free_energy_above_it_with_no_outer_waters_kJ_per_mol": {"ωB97M-V": -12.2, "PBE0-D3(BJ)": -11.9, "r²SCAN-D4": -8.5, "LC-ωPBE-D3(BJ)": -15.9}}], "B3LYP-D4_harmonic_wavenumbers_cm⁻¹": "12 26 35 40 53 68 71 81 93 98 108 132 148 171 190 203 233 255 295 402 415 455 459 483 568 588 611 658 702 707 804 826 836 925 948 958 964 978 983 1156 1172 1267 1283 1333 1359 1412 1412 1427 1448 1568 1575 1578 1594 1602 3072 3073 3132 3164 3244 3811", "B3LYP-D4_atoms_Å": "Pb 0.000 0.000 0.000; O -0.869 -2.452 -3.668; C -0.416 -1.821 -4.668; O -0.587 -2.161 -5.864; C 0.408 -0.536 -4.432; C 0.637 -0.247 -2.964; O 1.669 -0.665 -2.392; O -0.293 0.385 -2.347; H -0.140 0.295 -4.903; H 1.369 -0.651 -4.954; O -0.047 2.438 0.176; C -1.007 3.236 -0.102; O -0.992 4.453 0.178; C -2.226 2.666 -0.838; C -2.959 1.556 -0.080; O -2.327 0.465 0.162; O -4.144 1.740 0.259; H -1.861 2.234 -1.782; H -2.928 3.476 -1.060; O -1.080 -2.256 -0.992; H -0.956 -2.279 -1.980; H -0.568 -3.008 -0.658", "forms_compared_with_outer_waters": {"about": "Each is from its own search, and as DFT left it. Their free energies are by ωB97M-V and the learned potential's vibrations, and are unsure by about 10 kJ/mol. ", "forms": [{"form": "[Pb(C₃H₂O₄)₂(H₂O)]²⁻", "spin": "singlet", "shape": "seesaw", "donors": {"carboxyl O of C₃H₂O₄": 3, "H₂O": 1}, "free_energy_kJ_per_mol": 0}, {"form": "[Pb(C₃H₂O₄)₂]²⁻", "spin": "singlet", "shape": "seesaw", "donors": {"carboxyl O of C₃H₂O₄": 4}, "free_energy_kJ_per_mol": 4}]}, "its_clusters_with_outer_waters": [{"hydrogen_bonds_given_to_the_outer_waters": 1, "hydrogen_bonds_taken_from_them": 12, "ωB97M-V_charge_on_them_e": -0.68, "B3LYP-D4_bonds_to_the_centre_Å": {"carboxyl O of C₃H₂O₄": [2.399, 2.413, 2.447], "H₂O": [2.679]}, "ωB97M-V_chemical_potential_less_that_with_no_outer_waters_kJ_per_mol": -28.1}], "the_first_cluster's_B3LYP-D4_atoms_Å": "Pb 0.000 0.000 0.000; O -1.006 -3.366 -2.854; C -1.071 -2.874 -4.020; O -1.569 -3.465 -5.011; C -0.484 -1.479 -4.268; C 0.027 -0.828 -3.001; O 1.245 -0.901 -2.704; O -0.833 -0.258 -2.250; H -1.269 -0.858 -4.724; H 0.331 -1.588 -4.998; O -0.269 2.386 -0.468; C -1.337 3.078 -0.642; O -1.368 4.319 -0.564; C -2.620 2.328 -1.002; C -3.119 1.290 -0.003; O -2.293 0.472 0.526; O -4.348 1.243 0.239; H -2.419 1.771 -1.933; H -3.420 3.047 -1.200; O -0.705 -2.572 -0.246; H -0.836 -2.774 -1.203; H 0.109 -3.073 0.008; O 2.294 3.137 -0.767; H 2.635 3.458 0.081; H 1.330 2.966 -0.609; O -6.239 2.742 -1.070; H -7.070 2.289 -0.863; H -5.545 2.212 -0.607; O 2.899 -2.764 -3.774; H 2.320 -2.033 -3.439; H 3.780 -2.567 -3.422; O -2.055 -5.716 -1.926; H -1.294 -6.190 -1.559; H -1.681 -4.866 -2.267; O -2.454 -6.077 -4.727; H -2.145 -5.151 -4.865; H -2.381 -6.177 -3.755; O -5.024 -1.432 -0.390; H -4.355 -1.870 0.184; H -4.964 -0.496 -0.106; O 1.603 -3.975 0.231; H 1.655 -4.268 -0.717; H 2.338 -3.353 0.342; O -3.543 -0.890 -2.752; H -4.007 -1.104 -1.915; H -2.623 -0.665 -2.500; O 1.473 -4.698 -2.395; H 0.581 -4.331 -2.559; H 2.065 -4.083 -2.890; O -2.913 -2.109 1.329; H -2.787 -1.139 1.235; H -2.161 -2.458 0.799; O -1.639 -2.302 -7.484; H -1.614 -2.720 -6.588; H -2.058 -2.966 -8.052; O 3.255 0.570 -1.380; H 2.915 1.468 -1.167; H 2.514 0.117 -1.831"}], "run_times": ["a search by a learned potential (OrbMol-v2, with a cheap continuum), with single points by B3LYP-D4 in C-PCM water in PySCF (22 atoms): 338 s on 16 vCPUs (AMD EPYC).", "relaxation of the likeliest forms by B3LYP-D4 in C-PCM water, in PySCF, 2 runs (16 to 22 atoms): 141 to 524 s each on 8 vCPUs (Intel Xeon).", "a search by a learned potential (OrbMol-v2, with a cheap continuum), with single points and forces by B3LYP-D4 in C-PCM water in PySCF, 3 runs (22 to 34 atoms): 583 to 1,475 s each on 16 vCPUs (AMD EPYC).", "relaxation of the likeliest forms by B3LYP-D4 in C-PCM water, in PySCF, 2 runs (28 to 31 atoms): 674 to 1,973 s each on 16 vCPUs (AMD EPYC).", "a search by a learned potential (OrbMol-v2, with a cheap continuum), with single points by B3LYP-D4 in C-PCM water in PySCF, 2 runs (3 to 9 atoms): 18 to 68 s each on 8 vCPUs (AMD EPYC).", "relaxation of the likeliest forms by B3LYP-D4 in C-PCM water, in PySCF, 2 runs (3 to 9 atoms): 17 to 71 s each on 4 vCPUs (AMD EPYC).", "vibrations by B3LYP-D4 in C-PCM water, in PySCF, 2 runs (3 to 9 atoms): 5 to 139 s each on 4 vCPUs (AMD EPYC).", "def2-TZVPD single points in PySCF, in four functionals in SMD water, and in ωB97M-V also in C-PCM and a vacuum, 10 runs (3 to 22 atoms): 11 to 820 s each on 4 vCPUs (AMD EPYC).", "def2-TZVPD single points in PySCF, in four functionals in SMD water, and in ωB97M-V also in C-PCM and a vacuum, 5 runs (19 to 25 atoms): 637 to 1,132 s each on 8 vCPUs (AMD EPYC).", "vibrations by B3LYP-D4 in C-PCM water, in PySCF, 5 runs (13 to 22 atoms): 166 to 816 s each on 16 vCPUs (AMD EPYC, Intel Xeon).", "a search for forms with more bound waters by a learned potential (OrbMol-v2, with a cheap continuum), with single points by B3LYP-D4 in C-PCM water in PySCF, 2 runs (25 to 28 atoms): 133 to 214 s each on 8 vCPUs (AMD EPYC).", "a search of outer waters by a learned potential (OrbMol-v2, with a cheap continuum), 9 runs (45 to 61 atoms): 604 to 1,746 s each on 32 vCPUs (AMD EPYC, Intel Xeon).", "relaxation with outer waters by B3LYP-D4 in C-PCM water, in PySCF, 6 runs (45 to 55 atoms): 764 to 1,092 s each on 16 vCPUs (AMD EPYC, Intel Xeon).", "def2-TZVPD single points in PySCF, in three functionals in SMD water, 6 runs (52 to 61 atoms): 545 to 1,292 s each on 32 vCPUs (AMD EPYC, Intel Xeon).", "relaxation with outer waters by B3LYP-D4 in C-PCM water, in PySCF, 3 runs (58 to 61 atoms): 849 to 1,610 s each on 32 vCPUs (AMD EPYC).", "vibrations with outer waters by B3LYP-D4 in C-PCM water, in PySCF, 8 runs (45 to 58 atoms): 1,426 to 3,768 s each on 32 vCPUs (AMD EPYC, Intel Xeon).", "def2-TZVPD single points in PySCF, in three functionals in SMD water, 3 runs (45 atoms): 601 to 664 s each on 16 vCPUs (AMD EPYC)."]}